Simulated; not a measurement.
{"formula": "C6H5ClN6", "space_group": "Pc", "property": "band gap", "method": {"name": "HSE06, without phonons or spin–orbit coupling, but for the values that name the coupling", "program": "dft", "known_error": "In our tests on crystals of molecules or rare-gas atoms, HSE06's gap was 2 to 4.6 eV narrower than our G₀W₀'s and 3.8 narrower than one measured band gap, though 0.3 above one edge of absorption."}, "notes": ["Coordinates of k are in the reciprocal axes of the conventional cell."], "caution": "The crystal's structure or ground state is in some doubt; see the notes after the results.", "values": {"band_gap_eV": 4.1, "gap_type": "indirect", "valence_top_at": "zone-boundary point k = (0.5, 0, 0)", "conduction_bottom_at": "zone-boundary point k = (0, 0.5, 0)", "least_direct_gap_eV": 4.38, "least_direct_gap_at": "zone-boundary point k = (0, 0.5, 0)", "band_gap_with_spin_orbit_eV": 4.1}, "structure": {"cell": {"a": 3.881, "b": 5.69, "c": 17.493, "beta": 91.25}, "sites": [["C", "2a", 0, 0.0752, 0], ["C", "2a", 0.1632, 0.1177, 0.1363], ["C", "2a", 0.2316, 0.1559, 0.261], ["C", "2a", 0.483, 0.1429, 0.7019], ["C", "2a", 0.7186, 0.4109, 0.9924], ["C", "2a", 0.8119, 0.2106, 0.9496], ["H", "2a", 0.1244, 0.0928, 0.4951], ["H", "2a", 0.568, 0.4385, 0.4744], ["H", "2a", 0.739, 0.4219, 0.6555], ["H", "2a", 0.7418, 0.1682, 0.8912], ["H", "2a", 0.7769, 0.3891, 0.7547], ["N", "2a", 0.0113, 0.1938, 0.0678], ["N", "2a", 0.0881, 0.2442, 0.1982], ["N", "2a", 0.3581, 0.0707, 0.6332], ["N", "2a", 0.421, 0.0321, 0.7695], ["N", "2a", 0.6823, 0.3307, 0.7041], ["N", "2a", 0.837, 0.4005, 0.0638], ["Cl", "2a", 0.1517, 0.6818, 0.8435]], "relaxed_in": "r²SCAN+rVV10", "starting_structure": "a measured one from the Crystallography Open Database"}, "ground_state": {"method": "r²SCAN+rVV10", "program": "dft", "energy_above_hull_meV_per_atom": 253, "band_gap_eV": 3.25, "magnetic_order": "none"}, "notes_on_the_results": {"notes": ["Spin–orbit coupling doesn't change the gap in r²SCAN on this structure, and so is taken not to change HSE06's.", "The remaining notes are on the crystal's structure and ground state.", "Its volume ends 6% smaller and its cell's a ends 10% shorter than in the measured structure from which it began. The calculation leaves out thermal and zero-point expansion."]}, "run_times": {"this_property": ["HSE06 single point with band energies (36 atoms, 18 k-points, bands at 8 k-points): 27 s on 16 vCPUs (AMD EPYC).", "r²SCAN single point (36 atoms, 24 k-points): 14 s on 4 vCPUs (AMD EPYC).", "r²SCAN single point (36 atoms, 100 k-points): 21 s on 16 vCPUs (AMD EPYC).", "r²SCAN single point with band energies, 3 runs (36 atoms, 24 k-points): from 9 s (bands at 36 k-points) to 17 s (bands at 61 k-points) on 16 vCPUs, summing to 35 s.", "r²SCAN+SOC single point with band energies (36 atoms, 24 k-points, with a search for the band edges over many further k-points): 74 s on 16 vCPUs (AMD EPYC).", "Together these used 43 vCPU-minutes.", "Of these, the runs added for a study of the band edges with spin–orbit coupling (methods run: r²SCAN, r²SCAN+SOC) used 36 vCPU-minutes.", "A calculation may also rest on runs that weren't added for it."]}}